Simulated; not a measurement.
{"formula": "SrGa12O19", "space_group": "P6_3/mmc", "property": "point defect", "of": {"defect": "Ga vacancy", "site": ["Ga", "2a", 0, 0, 0]}, "method": {"name": "HSE06 supercell at one k-point, with the atoms held where r²SCAN left them after a search in PBEsol, and corrected for its size", "program": "VASP 6.6.1, with our DFT code for the band gap and the permittivities, and pydefect 0.10.1 for the correction", "known_error": "This sort of defect wasn't checked systematically, but donors' levels deeper than 0.1 eV were 0.3 eV from measured ones on average, and anion vacancies' 0.5 eV; it binds localised holes less deeply than our study in r²SCAN, by up to 2 eV in the widest gaps."}, "notes": ["Only the nearest neighbours are listed, so longer bonds may be left out.", "The remaining notes are on the crystal's structure and ground state.", "The gap in r²SCAN is typically 20 to 30% too narrow, by our tests."], "caution": "Some of these results are doubtful; see the notes after them.", "structure": {"cell": {"a": 5.799, "c": 22.778}, "sites": [["Sr", "2c", "1/3", "2/3", 0.25], ["Ga", "2a", 0, 0, 0], ["Ga", "2b", 0, 0, 0.25], ["Ga", "4f", "1/3", "2/3", 0.5273], ["Ga", "4f", "1/3", "2/3", 0.69], ["Ga", "12k", 0.1681, 0.3362, 0.1095], ["O", "4e", 0, 0, 0.1501], ["O", "4f", "1/3", "2/3", 0.0553], ["O", "6h", 0.8177, 0.6354, 0.25], ["O", "12k", 0.1554, 0.3108, 0.5526], ["O", "12k", 0.4955, 0.991, 0.1502]], "relaxed_in": "r²SCAN", "starting_structure": "a calculated one from the Materials Cloud three-dimensional crystals database, as copied in the data set Massive Atomic Diversity"}, "values": {"host_band_gap_eV": 3.98, "stable_charges": null, "transition_levels": [{"charges": "+1/-1", "above_valence_band_eV": null, "below_conduction_band_eV": null}, {"charges": "-1/-3", "above_valence_band_eV": 1.18, "below_conduction_band_eV": 2.81}]}, "ground_state": {"method": "r²SCAN", "program": "our DFT code", "energy_above_hull_meV_per_atom": 0, "magnetic_order": "none"}, "notes_on_the_results": {"notes": ["By its imaginary polar vibration the perfect crystal would distort at 0 K, and these numbers are for the undistorted form.", "Charges from +1 to −3 were calculated, in a supercell of 192 atoms whose images lie 10.0 Å apart. There, at one mean-value k-point, away from Γ, VASP relaxed 24 defect structures with PBEsol, and then, with r²SCAN, the best at each charge that the defect held. A relaxation stops, often at its first step in the second functional, once it is predicted to gain under 4 meV more in the first or 8 meV in the second, and that gain is counted. One that runs out of steps may have up to 50 meV left. The size correction (after Kumagai and Oba) uses a static permittivity taken as 14 to 131 by axis. In our DFT code's perturbation theory with r²SCAN a polar vibration is imaginary, at 44i cm⁻¹, so the crystal has no static permittivity of its own, and that vibration is taken as real and very soft. Of three sites it is on the one that is lowest at a charge of −3, by 2.74 and 4.05 eV in PBEsol. Its other charges were started only there, and on another site its levels may differ. Of the five sites that Ga has, only three were calculated.", "VASP then ran HSE06 on five of the defect's structures and on the perfect cell, with the atoms held. Those are the states that were stable in r²SCAN or might become so, and the hybrid hasn't tested any other charge. The valence-band top is the perfect cell's highest level, moved by r²SCAN's step from its k-point to the true top, and the gap of 4.0 eV is HSE06's by our DFT code.", "As the Fermi level rises through the gap, the defect's charge seems to go from +1 to −1, then −3. (+1/−1) isn't settled: at a charge of 0, its hole might trap itself in so polar a crystal, and no distortion that would trap it was calculated. Whatever that state's energy, the charges +1 and −1 cross 0.42 eV above the valence-band top and 3.57 eV below the conduction-band bottom, so the acceptor level is at least that deep. The charge of +1 may not be stable at all, since the state at a charge of 0 may lie lower. (−1/−3) lies 1.18 eV above the valence-band top and 2.81 eV below the conduction-band bottom. It takes more than one electron at once (negative U), and there the charge −2 lies 0.12 eV higher.", "Counting from the valence-band top, the study from r²SCAN's energies, in the same gap, has (+1/−1) unsettled at 0.41 eV; (−1/−2) unsettled at 0.60 eV; (−2/−3) at 1.55 eV. That study's energy at a charge of −2 isn't plain r²SCAN's, whose self-interaction tends to spread a carrier. The trapped hole's energy is taken from its orbital, as calculated in the same structure without that carrier.", "At a charge of −3, its 6 nearest O (at first 1.97 Å away) move about 0.15 Å outwards. At a charge of −1, its 6 nearest O (at first 1.97 Å away) move by up to 0.2 Å outwards and 0.1 Å inwards, and two O have formed a bond of 1.50 Å. At a charge of +1, one O atom nearby moves 1.7 Å, into the empty site, and then has 2 O at 1.40 to 1.56 Å, while one other O atom moves 1.1 Å towards the site.", "At a charge of +1, HSE06 leaves a force of 1.5 eV/Å, net of any in the perfect cell, on an atom, so that state might gain up to some tenths of an eV by relaxing. With self-interaction taken out, the study in r²SCAN traps a hole 1.55 eV from the valence-band top, at a charge of −2. Methods can differ by half an eV or more on such a carrier, even on one structure.", "At a charge of +1 at least one starting structure didn't settle, or rearranged the whole cell, and is left out. At a charge of −1 or above, the vacancy's holes can bond the anions around it in many ways. So further starting structures brought those anions together, or moved one towards the empty site. The most promising new structures, if any, were also relaxed in r²SCAN, and count where it finds them clearly lower. A still lower one isn't ruled out.", "HSE06 often makes so wide a gap too narrow, by a few tenths of an eV or, in the widest, by over 2 eV, so levels may lie further from one edge or both than is given, and one just inside the true gap may be missed."]}, "run_times": {"this_property": ["Our DFT code, r²SCAN single point (64 atoms, 16 k-points): 18 s on 4 vCPUs (Intel Xeon 6975P-C).", "Our DFT code, HSE06 single point with band energies (64 atoms, 16 k-points, bands at 1 k-point): 2.9 min on 32 vCPUs (AMD EPYC).", "Our DFT code, r²SCAN single point with band energies (64 atoms, 50 k-points, bands at 4 k-points): 19 s on 16 vCPUs (AMD EPYC).", "Our DFT code, r²SCAN DFPT Γ-point phonons, permittivity and Born charges with their ground state (64 atoms, 50 k-points, further k-points of its own for the field's response): 7.6 min on 16 vCPUs (AMD EPYC).", "pydefect, finite-size charge corrections, 38 runs: 4 to 15 s each on 4 vCPUs, summing to 4.0 min.", "Its runs, timed or not, include those on the perfect crystal, and the semilocal search for the defect's structures."]}}